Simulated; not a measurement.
{"formula": "TiAl", "space_group": "P4/mmm", "property": "the elastic constants, and the bulk, shear and Young's moduli, in a hybrid", "method": {"name": "small strains in a hybrid, starting from the crystal as relaxed in r²SCAN0", "program": "dft", "run_in": "r²SCAN0", "as_run": ["There are no reliable elastic constants in r²SCAN0. A cell's moments in r²SCAN differ between the two k-meshes, so it can't correct for the coarse k-mesh."], "in_general": "The crystal is strained slightly along each independent direction, in the hybrid that relaxed it and its own magnetic order. Each cell's atoms are relaxed on a coarse k-mesh, and r²SCAN's change of stress on a fine one corrects for that, except in a magnetic or correlated insulator, or where a strain nearly closes r²SCAN's gap. The moduli are Hill's means at 0 K. The DFT code relaxes the crystal and each strained cell's atoms, and gives the stresses. Our own scripts combine them and fit the constants.", "caveats": ["Those differ slightly, which adds to the error of any difference between the runs, and can by itself fail a check."]}, "caution": "Some of these results are doubtful; see the notes after them.", "structure": {"cell": {"a": 2.817, "c": 4.107}, "sites": [["Ti", "1a", 0, 0, 0], ["Al", "1d", 0.5, 0.5, 0.5]], "relaxed_in": "r²SCAN0", "starting_structure": "a calculated one from the Materials Project"}, "values": {"bulk_modulus_in_GPa": null, "shear_modulus_in_GPa": null, "Young's_modulus_in_GPa": null}, "notes_on_the_results": {"notes": ["There are no reliable elastic constants in r²SCAN0. A cell's moments in r²SCAN differ between the two k-meshes, so it can't correct for the coarse k-mesh.", "A linear fit to the stresses all the same gives, in GPa, C₁₁ = 220, C₁₂ = 45.2, C₁₃ = 68.2, C₃₃ = 208, C₄₄ = 124, C₆₆ = 65.0 (atoms relaxed under strains of about 2%, x along a and y in the plane of a and b). Hill's mean of those gives a bulk modulus of 112 GPa and a shear modulus of 90.2 GPa. These numbers may be far off, and don't count as results."]}, "run_times": {"this_calculation": ["r²SCAN relaxation in a fixed cell for the elastic constants, 10 runs (4 atoms, 19×19×19 k-mesh, spin-polarised, 1 step): 21 s to 1.9 min each on 16 vCPUs, summing to 7.3 min.", "r²SCAN0 relaxation in a fixed cell for the elastic constants, 5 runs (4 atoms, 432 k-points, spin-polarised, 1 step): 94 s to 8.1 min each on 16 vCPUs (AMD EPYC), summing to 24 min.", "r²SCAN single point for the elastic constants, 18 runs (4 atoms, spin-polarised): from 4 s (432 k-points) to 7 s (600 k-points) on 4 vCPUs (AMD EPYC), summing to 87 s.", "r²SCAN single point for the elastic constants, 10 runs (4 atoms, 19×19×19 k-mesh, spin-polarised): 13 to 71 s each on 16 vCPUs, summing to 4.9 min.", "r²SCAN0 single point for the elastic constants, 4 runs (4 atoms, 600 k-points, spin-polarised): 3.9 to 15 min each on 16 vCPUs (AMD EPYC), summing to 29 min.", "Together these used 18 vCPU-hours."]}}